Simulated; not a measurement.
{"formula": "Dy4B4O11F2", "space_group": "C2/c", "property": "Bader charges", "method": {"name": "r²SCAN, with Bader's analysis of the density", "program": "our DFT code", "known_error": "In our tests on ten compounds of lanthanides with 4f in the core, our DFT code's charge on the lanthanide was 0.03 to 0.08 e higher than VASP's, and no other element's differed by more."}, "notes": ["Sites are numbered by element in the order of the structure's list, and are given only where an element's atoms differ by 0.05 e or more.", "A Bader charge is not an oxidation state: in a salt it's usually smaller, and in an alloy it also counts how the atoms share the space.", "Our own script averages the atoms' charges, and gives any maximum of the density on a bond between two like atoms of a non-metal or metalloid to those atoms.", "The remaining notes are on the crystal's structure and ground state.", "Dy is calculated as trivalent, with its 4f electrons held in the core, so their moment and levels are left out. Its PAW file is pslibrary's, regenerated with an added f projector that was set by agreement with VASP.", "The gap in r²SCAN is usually too narrow, but the 4f levels that are left out, above all Pr's and Tb's, can really lie inside a wide gap, and make the real one narrower still."], "values": {"mean_charges_e": {"Dy": 2.29, "B": 2.42, "O": -1.56, "F": -0.84}, "charges_of_unlike_sites_e": {"O1": -1.59, "O2": -1.55, "O3": -1.61, "O4": -1.55, "O5": -1.57, "O6": -1.52}, "mean_basin_volumes_Å3": {"Dy": 12.8, "B": 1.2, "O": 11.6, "F": 11.8}}, "structure": {"cell": {"a": 13.363, "b": 4.577, "c": 13.592, "beta": 91.44}, "sites": [["Dy", "8f", 0.0589, 0.0205, 0.3702], ["Dy", "8f", 0.2194, 0.0174, 0.1304], ["B", "8f", 0.0936, 0.4761, 0.2135], ["B", "8f", 0.0962, 0.4562, 0.5229], ["O", "4e", 0, 0.3412, 0.25], ["O", "8f", 0.0797, 0.164, 0.5336], ["O", "8f", 0.0873, 0.3633, 0.1044], ["O", "8f", 0.0978, 0.217, 0.7233], ["O", "8f", 0.1157, 0.4377, 0.9316], ["O", "8f", 0.1766, 0.3154, 0.2565], ["F", "8f", 0.2306, 0.0275, 0.4218]], "relaxed_in": "r²SCAN", "starting_structure": "a calculated one from the Materials Project"}, "ground_state": {"method": "r²SCAN", "program": "our DFT code", "energy_above_hull_meV_per_atom": 34, "magnetic_order_without_4f_moments": "none"}, "run_times": {"this_property": ["Our DFT code, r²SCAN single point with Bader charges (42 atoms, 96 k-points): 51 s on 16 vCPUs (AMD EPYC)."]}}